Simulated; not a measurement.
{"formula": "Cu2WTe4", "space_group": "P-42m", "property": "spin–orbit splittings at the band edges", "method": {"name": "r²SCAN with spin–orbit coupling", "program": "dft", "known_error": "In our tests on 11 semiconductors with no atom heavier than tellurium, r²SCAN's split-off energies were typically 5% under the measured ones (in Carrier and Wei, arXiv:cond-mat/0403409), while its gaps are usually too narrow, and its spin splittings have had only one test against measurement (Sakano et al., arXiv:1205.3005)."}, "notes": ["The bands, and so the gap, were made self-consistent with spin–orbit coupling, with no atom moved.", "Coordinates of k are in the reciprocal axes of the conventional cell.", "The remaining notes are on the crystal's structure and ground state.", "r²SCAN+rVV10 puts Cu's and Ag's filled d levels too high, so such a compound's gap is typically 0.6 to 1.1 eV too narrow, and can close."], "caution": "Some of these results are doubtful; see the notes after them.", "structure": {"cell": {"a": 5.734, "c": 6.03}, "sites": [["Cu", "2e", 0.5, 0, 0], ["W", "1a", 0, 0, 0], ["Te", "4n", 0.2499, 0.2499, 0.2611]], "relaxed_in": "r²SCAN+rVV10", "starting_structure": "a guess, made by putting other elements into another crystal's structure, and relaxing or resizing it with learned potentials"}, "values": {"r²SCAN_gap_without_the_coupling_eV": 0.49, "r²SCAN_gap_with_the_coupling_eV": 0.41, "valence_top_at": "near k = (0.5, 0.48, 0.5)", "conduction_bottom_at": "near k = (0.5, 0.08, 0)", "valence_split_off_energy_eV": 0.33, "valence_spin_splitting_meV": 12, "valence_spin_splitting_coefficient_α_eV_Å": 0.28, "conduction_spin_splitting_meV": 100, "conduction_spin_splitting_coefficient_α_eV_Å": 0.58}, "ground_state": {"method": "r²SCAN+rVV10", "program": "dft", "energy_above_hull_meV_per_atom": 45, "magnetic_order": "none"}, "notes_on_the_results": {"notes": ["r²SCAN's gap with the coupling, 0.41 eV, is well under HSE06's with spin–orbit coupling, 0.75, which can make the spin splittings many times too large.", "Without the coupling, the valence edge at A has three levels within 100 meV. With it, the second pair of levels there lies 59 meV lower than the first, and the third 373 meV lower. That fits one threefold level which the crystal field has split, with a split-off energy of 335 meV, though the levels' orbitals weren't examined.", "Without the coupling, the conduction edge isn't a threefold level that lies clear of the other bands, so it gets no split-off energy.", "Spins at the valence edge: the band's two branches lie 12 meV apart. The edge lies 0.023 Å⁻¹ from A, where time reversal makes them meet, and 2.8 meV higher than the band there. Near A they part by 2αk, with a linear coefficient α of 0.28 eV Å across [0 0 1] and next to nothing along it. The spins turn the opposite way to k as k goes round the point, in Dresselhaus's pattern. Their component along any one axis makes up at most 50% of their squared length, with each direction of k weighted by its splitting squared. Rashba's pattern makes up 0% of the spins' squared length, with the same weights.", "Spins at the conduction edge: the band's two branches lie 104 meV apart. The edge lies 0.091 Å⁻¹ from X, where time reversal makes them meet, and 25 meV lower than the band there. Near X they part by 2αk, with a linear coefficient α of 0.58 eV Å along [0 1 0], 0.51 along [0 0 1], and next to nothing at right angles to both. The spins turn the opposite way to k as k goes round the point, in Dresselhaus's pattern. Their component along any one axis makes up at most 56% of their squared length, with each direction of k weighted by its splitting squared. The points that are equivalent to it, or nearly, have other axes, and over them all the share is 44%. Rashba's pattern makes up 0% of the spins' squared length, with the same weights.", "The remaining notes are on the crystal's structure and ground state.", "Another structure of this formula, one built by analogy with a form of Cu₂WSe₄, in space group I-42m, lies 10 meV per atom below the crystal."]}, "run_times": {"this_property": ["r²SCAN single point, 2 runs (7 atoms): 8 s (48 k-points) and 9 s (192 k-points) on 4 vCPUs (AMD EPYC).", "r²SCAN single point with band energies, 3 runs (7 atoms, 108 k-points): from 8 s (bands at 7 k-points) to 19 s (bands at 89 k-points) on 4 vCPUs (AMD EPYC), summing to 39 s.", "r²SCAN+SOC single point with band energies (7 atoms, 5×5×5 k-mesh, with a search for the band edges over many further k-points): 28 s on 16 vCPUs (AMD EPYC).", "Together these used 11 vCPU-minutes."]}}